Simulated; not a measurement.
{"formula": "CuAl2Se3S", "space_group": "P1", "property": "electric field gradients and quadrupole couplings", "method": {"name": "r²SCAN", "program": "dft", "known_error": "In our tests on 74 crystals, none a known magnet or with a U, 83 quadrupole couplings lay typically 10% from the measured ones, but small ones can be far off, and in four salts with nearly degenerate d orbitals Fe's Mössbauer splittings were mostly 1.6 to 3 times too large."}, "notes": ["The gradients are for atoms at rest. Vzz is the tensor's principal value of largest size. A coupling is the size of eQVzz/h, for the isotope's tabulated quadrupole moment Q (Stone, IAEA, INDC(NDS)-0833, 2021). A site's number counts its element's sites in the structure's order.", "The gradients are those of the magnetic state, whose order, uneven filling of the orbitals or slight distortion can give a site a gradient or an asymmetry that the structure's symmetry forbids. Where it makes a site's atoms differ, the largest is given. An NQR line leaves out the hyperfine field of that order, which would split it.", "The remaining notes are on the crystal's structure and ground state.", "r²SCAN can give a metal moments that are too large, or that the real one lacks, and can choose the wrong order."], "values": {"sites": {"Cu": {"Vzz_1e21_V_per_m2": -7.59, "asymmetry": 0.27, "Vzz_axis": "at 38° to its shortest bond (to S)", "isotope": "63Cu", "quadrupole_coupling_size_MHz": 40.4, "highest_NQR_line_MHz": 20.4}, "Al1": {"Vzz_1e21_V_per_m2": 0.55, "asymmetry": 0.77, "isotope": "27Al", "quadrupole_coupling_size_MHz": 1.95, "highest_NQR_line_MHz": 0.537}, "Al2": {"Vzz_1e21_V_per_m2": -0.52, "asymmetry": 0.7, "isotope": "27Al", "quadrupole_coupling_size_MHz": 1.84, "highest_NQR_line_MHz": 0.513}, "Se1": {"Vzz_1e21_V_per_m2": -9.3, "asymmetry": 0.06}, "Se2": {"Vzz_1e21_V_per_m2": -8.89, "asymmetry": 0.79}, "Se3": {"Vzz_1e21_V_per_m2": -11.9, "asymmetry": 0.16}, "S": {"Vzz_1e21_V_per_m2": -6.56, "asymmetry": 0.41, "isotope": "33S", "quadrupole_coupling_size_MHz": 11.0, "highest_NQR_line_MHz": 5.66}}}, "structure": {"cell": {"a": 5.53, "b": 5.585, "c": 6.457, "alpha": 64.5, "beta": 65.75, "gamma": 89.42}, "sites": [["Cu", "1a", 0, 0, 0], ["Al", "1a", 0.5198, 0.491, 0.9896], ["Al", "1a", 0.7601, 0.2415, 0.482], ["Se", "1a", 0.1389, 0.618, 0.2465], ["Se", "1a", 0.3851, 0.378, 0.7296], ["Se", "1a", 0.9004, 0.8618, 0.7318], ["S", "1a", 0.6372, 0.1297, 0.2368]], "relaxed_in": "r²SCAN", "starting_structure": "a calculated one from the Open Quantum Materials Database"}, "ground_state": {"method": "r²SCAN", "program": "dft", "energy_above_hull_meV_per_atom": 70, "magnetic_order": "ferromagnetic"}, "notes_on_the_results": {"notes": ["By Löwdin's projections, Cu's d orbitals hold 9.63 electrons, and dxy + dx²−y² − (dxz + dyz)/2 − dz² is −0.20, with z along the axis of Vzz. These counts move charge from anions to cations, so they compare only between sites with like neighbours, and to about 0.03 electron. A positive imbalance makes Vzz more positive, but uneven p orbitals, which aren't counted, often outweigh it.", "At Al1, Al2, Se1, Se2, Se3 and S, a coarser mesh of k-points may change the gradient by up to a quarter, or by 0.04 × 10²¹ V/m² where it is small."]}, "run_times": {"this_property": ["r²SCAN single point with electric field gradients, 2 runs (7 atoms, spin-polarised): 2.5 min (1,320 k-points) and 5.8 min (2,925 k-points) on 16 vCPUs (AMD EPYC).", "r²SCAN single point (7 atoms, 640 k-points, spin-polarised): 97 s on 16 vCPUs (AMD EPYC).", "Together these used 2.6 vCPU-hours."]}}